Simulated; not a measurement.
{"formula": "SrCaVF6", "space_group": "P-31c", "property": "relaxed structure and formation energy", "method": {"name": "r²SCAN+U (U = 1 eV on V)", "program": "dft", "known_error": "On oxides and halides with a U in our tests, it missed measured formation enthalpies by 0.03 eV per atom and volumes by 1% on average. Its competing phases and elements may have used one too. Put on one zero, their energies agreed within 0.13 meV per atom in nine of ten, but about one magnetic run in fifty ended in another state."}, "notes": ["A learned potential took the relaxation's first steps, and DFT finished it. No distortion of lower symmetry was looked for, except any that an order of spins or orbitals brings, so the crystal may be unstable against one.", "The hull is built from a list of measured and predicted phases of these elements, in the same method. Most of those were relaxed by a learned potential and then loosely by DFT, which in a few left the potential's cell as it was.", "The energies of the metals with a U, and of O₂, F₂ and Cl₂, each have a shift that is fitted to measured formation enthalpies.", "In our tests on fluorides of Cr and Co, the method favoured the metal's higher valence by about 0.2 eV per metal atom, which bears on the energy above the hull.", "The formation energy is relative to fcc Sr (ferromagnetic in r²SCAN, unlike the real metal; the moments lower that metal by about 8 meV per Sr atom), fcc Ca, V's fitted energy and F₂'s fitted energy.", "Our list of phases has no other structure of this formula, so none was compared.", "In our tests on five chlorides and bromides, the gap in r²SCAN with a U was up to 1.5 eV too narrow. We have tested no fluoride, whose gap may be several eV too narrow.", "r²SCAN+U can choose the wrong magnetic order, or give one to a crystal that really has none."], "caution": "Some of these results are doubtful; see the notes after them.", "structure": {"cell": {"a": 5.668, "c": 10.229}, "sites": [["Sr", "2b", 0, 0, 0], ["Ca", "2c", "1/3", "2/3", 0.25], ["V", "2d", "2/3", "1/3", 0.25], ["F", "12i", 0.0212, 0.3603, 0.6385]], "relaxed_in": "r²SCAN+U (U = 1 eV on V)", "before_relaxation": {"source": "a calculated one from the Alexandria database", "space_group": "P-31c", "cell": {"a": 5.757, "c": 10.318}, "sites": [["Sr", "2b", 0, 0, 0], ["Ca", "2c", "1/3", "2/3", 0.25], ["V", "2d", "2/3", "1/3", 0.25], ["F", "12i", 0.0189, 0.3584, 0.6383]]}}, "values": {"formation_energy_eV_per_atom": -3.763, "energy_above_hull_meV_per_atom": 74, "band_gap_eV": 2.43, "gap_is_direct": true, "least_direct_gap_eV": 2.43, "density_g_per_cm3": 3.41, "volume_Å3_per_atom": 15.81, "magnetic_order": "ferromagnetic", "kind_of_order_is_decided_in_this_method": false, "net_moment_μB_per_formula_unit": 3.0, "dimensions_of_bonding": 3, "is_polar": false, "nearest_neighbours_Å": {"V–F": 2.09, "Ca–F": 2.25, "Sr–F": 2.44}, "neighbours": {"Sr": "6 F at 2.44 Å [SrF₆ octahedron]", "Ca": "6 F at 2.25 Å [CaF₆ octahedron, angles 79 to 97°]", "V": "6 F at 2.09 Å [VF₆ octahedron, angles 86 to 93°]", "F": "1 V at 2.09 Å, 1 Ca at 2.25 Å and 1 Sr at 2.44 Å"}, "shortest_distances_of_other_pairs_Å": {"Ca–V": 3.27}, "lowest_mixture_of_other_formulas": [{"formula": "CaF2", "space_group": "Fm-3m", "share_of_atoms": 0.333, "formation_energy_eV_per_atom": -4.259, "structure_is_from": "the Materials Project"}, {"formula": "SrF2", "space_group": "Fm-3m", "share_of_atoms": 0.333, "formation_energy_eV_per_atom": -4.254, "structure_is_from": "the Materials Project"}, {"formula": "VF2", "space_group": "P4_2/mnm", "share_of_atoms": 0.333, "formation_energy_eV_per_atom": -2.998, "structure_is_from": "the Materials Project"}], "energy_above_that_mixture_meV_per_atom": 74}, "notes_on_the_results": {"notes": ["The lowest orders that were compared lie within 1 meV per magnetic atom of each other, so in this method the crystal would order only below about 10 K, if at all, unless other pairs of spins couple more strongly.", "Through its 6 F, Sr shares corners with 6 Ca and 6 V. Through its 6 F, Ca shares edges with 3 V, and corners with 6 Sr. Through its 6 F, V shares edges with 3 Ca, and corners with 6 Sr.", "The magnetic order is undecided, since the lowest states are too close to rank with confidence.", "The gap depends on the order: in r²SCAN+U and on the same k-points, another state, with opposed spins and no net moment, has a gap that is 0.11 eV wider.", "Occupations of the d shells' natural orbitals, out of 1 for each spin, with U = 1 eV on V: V, majority 1.00 × 3, 0.11 × 2 and minority 0.10 × 2, 0.04 × 2, 0.03.", "The band gap is direct, at Γ. Both edges of the gap belong to the majority spin. The valence bands are as high at M, to within 0.01 eV."]}, "run_times": {"relaxation_and_ground_state": ["The learned potential PET-OMat, first guess at the structure, which DFT may not use (18 atoms): 9 s on 4 vCPUs (AMD EPYC).", "r²SCAN+U single point, 5 runs (18 atoms): from 12 s (48 k-points, spin-polarised) to 25 s (48 k-points, spin-polarised, light settings) on 4 vCPUs, summing to 95 s.", "r²SCAN+U single point, 6 runs (spin-polarised): from 10 s to 19 s (both of those: 18 atoms, 196 k-points) on 16 vCPUs (AMD EPYC), summing to 86 s.", "r²SCAN+U relaxation (18 atoms, 48 k-points, spin-polarised, 5 steps): 14 s on 16 vCPUs (AMD EPYC).", "r²SCAN+U single point with band energies, 2 runs (18 atoms, 196 k-points, spin-polarised): 13 s (bands at 9 k-points) and 18 s (bands at 37 k-points) on 16 vCPUs (AMD EPYC).", "Together these used 42 vCPU-minutes."]}}